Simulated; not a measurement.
{"formula": "Y2Ni3RuSi4", "space_group": "P-4m2", "property": "plasma frequency and Fermi velocity", "method": {"name": "r²SCAN", "program": "The DFT code and BoltzTraP2 26.3.1", "known_error": "In our tests on 28 metals, its plasma frequencies missed the measured ones by 13% in the median and were mostly too high, most of all in the magnets Fe and FeSn, at 1.7 and 2.6 times the measured."}, "notes": ["BoltzTraP2 interpolated the bands from 355 irreducible k-points. The sums over the Fermi surface are at 300 K, without spin–orbit coupling. The plasma frequency is Drude's, unscreened. All electrons are taken to have one mean free path λ, which isn't calculated. Correlations that make electrons heavier are left out."], "values": {"plasma_frequency_eV": 3.88, "rms_fermi_velocity_1e5_m_per_s": 5.25, "resistivity_times_mean_free_path_1e-16_ohm_m2": 17.5, "lowest_plasma_frequency_eV": 2.12, "highest_plasma_frequency_eV": 4.52, "resistivity_times_mean_free_path_along_best_axis_1e-16_ohm_m2": 13.1, "resistivity_times_mean_free_path_along_worst_axis_1e-16_ohm_m2": 56.0}, "structure": {"cell": {"a": 3.95, "c": 9.63}, "sites": [["Y", "2g", 0, 0.5, 0.2589], ["Ni", "1a", 0, 0, 0], ["Ni", "2g", 0, 0.5, 0.6243], ["Ru", "1b", 0.5, 0.5, 0], ["Si", "1c", 0.5, 0.5, 0.5], ["Si", "1d", 0, 0, 0.5], ["Si", "2g", 0, 0.5, 0.8662]], "relaxed_in": "r²SCAN", "starting_structure": "a calculated one from the Alexandria database"}, "ground_state": {"method": "r²SCAN", "program": "dft", "energy_above_hull_meV_per_atom": 0, "magnetic_order": "none"}, "notes_on_the_results": {"notes": ["The plasma frequency is 4.52 eV in the ab plane and 2.12 along c, with a root mean square of 3.88. On their own k-mesh, these sums have 0.32 states per eV and atom at the Fermi level.", "The resistivity times λ is 13.1 × 10⁻¹⁶ Ω m² in the ab plane and 56.0 along c, with a harmonic mean of 17.5."]}, "run_times": {"this_property": ["r²SCAN single point with band energies (10 atoms, 294 k-points, bands at 60 k-points): 20 s on 4 vCPUs (AMD EPYC).", "r²SCAN single point with band energies, 4 runs (10 atoms, 294 k-points): from 11 s (bands at 140 k-points) to 19 s (bands at 320 k-points) on 16 vCPUs (AMD EPYC), summing to 63 s.", "BoltzTraP2, band interpolation and Boltzmann transport, 3 runs (10 atoms, 5 bands): from 3 s (60 irreducible k-points) to 4 s (355 irreducible k-points) on 4 vCPUs (AMD EPYC), summing to 10 s.", "Together these used 19 vCPU-minutes."]}}